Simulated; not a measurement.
{"formula": "Pb4Fe3O8Br", "space_group": "P4/mmm", "property": "electric field gradients and quadrupole couplings", "method": {"name": "r²SCAN+U (U = 2.5 eV on Fe)", "program": "dft", "known_error": "In our tests on 74 crystals, none a known magnet or with a U, 83 quadrupole couplings lay typically 10% from the measured ones, but small ones can be far off, and in four salts with nearly degenerate d orbitals Fe's Mössbauer splittings were mostly 1.6 to 3 times too large."}, "notes": ["The gradients are for atoms at rest. Vzz is the tensor's principal value of largest size. A coupling is the size of eQVzz/h, for the isotope's tabulated quadrupole moment Q (Stone, IAEA, INDC(NDS)-0833, 2021). A site's number counts its element's sites in the structure's order.", "Spin–orbit coupling is left out, which can move the gradients at and beside Pb. In our tests it moved some heavy elements' by next to nothing, and Bi's in Bi₂Se₃ by over half.", "We haven't compared a gradient at Pb1 and Pb2 with measurement, so the known error doesn't cover it.", "The gradients are those of the magnetic state, whose order, uneven filling of the orbitals or slight distortion can give a site a gradient or an asymmetry that the structure's symmetry forbids. Where it makes a site's atoms differ, the largest is given. An NQR line leaves out the hyperfine field of that order, which would split it.", "The remaining notes are on the crystal's structure and ground state.", "In our tests on oxides, the gap in r²SCAN with a U missed measured ones by 0.5 eV on average, and was about as often too wide as too narrow.", "With spin–orbit coupling a gap in r²SCAN+U is usually too narrow, so it needn't be nearer the real one than the gap without.", "r²SCAN+U can choose the wrong magnetic order, or give one to a crystal that really has none."], "caution": "The crystal's structure or ground state is in some doubt; see the notes after the results.", "values": {"sites": {"Pb1": {"Vzz_1e21_V_per_m2": -0.57, "asymmetry": 0.0}, "Pb2": {"Vzz_1e21_V_per_m2": -14.0, "asymmetry": 0.0}, "Fe1": {"Vzz_1e21_V_per_m2": 4.58, "asymmetry": 0.0}, "Fe2": {"Vzz_1e21_V_per_m2": 0.55, "asymmetry": 0.0}, "O1": {"Vzz_1e21_V_per_m2": 1.77, "asymmetry": 0.68, "isotope": "17O", "quadrupole_coupling_size_MHz": 1.1, "highest_NQR_line_MHz": 0.306}, "O2": {"Vzz_1e21_V_per_m2": 3.72, "asymmetry": 0.0, "isotope": "17O", "quadrupole_coupling_size_MHz": 2.3, "highest_NQR_line_MHz": 0.69}, "O3": {"Vzz_1e21_V_per_m2": 3.41, "asymmetry": 0.63, "isotope": "17O", "quadrupole_coupling_size_MHz": 2.11, "highest_NQR_line_MHz": 0.594}, "Br": {"Vzz_1e21_V_per_m2": 8.26, "asymmetry": 0.0, "Vzz_axis": "along c", "isotope": "79Br", "quadrupole_coupling_size_MHz": 61.7, "highest_NQR_line_MHz": 30.8}}}, "structure": {"cell": {"a": 3.933, "c": 15.661}, "sites": [["Pb", "2g", 0, 0, 0.1131], ["Pb", "2g", 0, 0, 0.3704], ["Fe", "1c", 0.5, 0.5, 0], ["Fe", "2h", 0.5, 0.5, 0.2499], ["O", "2f", 0, 0.5, 0], ["O", "2h", 0.5, 0.5, 0.1311], ["O", "4i", 0, 0.5, 0.2811], ["Br", "1d", 0.5, 0.5, 0.5]], "relaxed_in": "r²SCAN+U (U = 2.5 eV on Fe)", "starting_structure": "a calculated one from the Materials Cloud three-dimensional crystals database, as copied in the data set Massive Atomic Diversity"}, "ground_state": {"method": "r²SCAN+U", "program": "dft", "energy_above_hull_meV_per_atom": 22, "magnetic_order": "antiferromagnetic"}, "notes_on_the_results": {"notes": ["By Löwdin's projections, Br's p orbital along the axis of Vzz holds 1.80 electrons, and the two across it 1.84 each on average. These counts move charge from anions to cations, so they compare only between sites with like neighbours, and to about 0.03 electron. In our tests an imbalance of under 0.2 electron followed the gradient poorly.", "The remaining notes are on the crystal's structure and ground state.", "In rougher runs, whose k-points may differ, another magnetic order has nearly the lowest one's energy, and a gap in r²SCAN+U that is about 0.3 eV narrower.", "The ground state's band edges weren't searched for again with spin–orbit coupling, so its gap with that may be too wide."]}, "run_times": {"this_property": ["r²SCAN+U single point with electric field gradients (32 atoms, 100 k-points, spin-polarised): 41 s on 16 vCPUs (AMD EPYC).", "r²SCAN+U single point (32 atoms, 100 k-points, spin-polarised): 51 s on 16 vCPUs (AMD EPYC).", "Together these used 25 vCPU-minutes."]}}